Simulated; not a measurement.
{"formula": "BiCoS", "space_group": "P2_13", "property": "electric field gradients and quadrupole couplings", "method": {"name": "r²SCAN", "program": "dft", "known_error": "In our tests on 74 crystals, 83 quadrupole couplings of various elements lay typically 10% from the measured ones, and within 25% four times in five, though small ones can be far off."}, "notes": ["The gradients are for atoms at rest. Vzz is the tensor's principal value of largest size. A coupling is the size of eQVzz/h, for the isotope's tabulated quadrupole moment Q (Stone, IAEA, INDC(NDS)-0833, 2021, and for Bi arXiv:2503.19488). The gradients are calculated with harder PAW data than usual, which can change the gradients at elements other than Bi by about a tenth.", "Spin–orbit coupling is left out, which can move the gradients at and beside Bi. In our tests it moved some heavy elements' by next to nothing, and Bi's in Bi₂Se₃ by over half.", "The remaining notes are on the crystal's structure and ground state.", "Without spin–orbit coupling, the gap in r²SCAN of a compound of Pb, Bi or Po can be far wider than the real one, as it is in PbTe and Bi₂Te₃.", "With spin–orbit coupling a gap in r²SCAN is usually too narrow, so it needn't be nearer the real one than the gap without."], "caution": "The crystal's structure or ground state is in some doubt; see the notes after the results.", "structure": {"cell": {"a": 5.957}, "sites": [["Bi", "4a", 0.3659, 0.3659, 0.3659], ["Co", "4a", 0.0267, 0.0267, 0.0267], ["S", "4a", 0.6227, 0.6227, 0.6227]], "relaxed_in": "r²SCAN", "starting_structure": "a calculated one from the Alexandria database"}, "values": {"sites": {"Bi": {"Vzz_1e21_V_per_m2": 104, "asymmetry": 0.0, "Vzz_axis": "along ⟨111⟩ (towards a neighbouring S)", "isotope": "209Bi", "quadrupole_coupling_size_MHz": 1059, "highest_NQR_line_MHz": 176}, "Co": {"Vzz_1e21_V_per_m2": -1.65, "asymmetry": 0.0, "isotope": "59Co", "quadrupole_coupling_size_MHz": 16.7, "highest_NQR_line_MHz": 3.59}, "S": {"Vzz_1e21_V_per_m2": 1.11, "asymmetry": 0.0, "isotope": "33S", "quadrupole_coupling_size_MHz": 1.86, "highest_NQR_line_MHz": 0.928}}}, "ground_state": {"method": "r²SCAN", "program": "dft", "energy_above_hull_meV_per_atom": 157, "magnetic_order": "none"}, "notes_on_the_results": {"notes": ["Among the atoms of Bi, Vzz lies along 4 different directions.", "By Löwdin's projections, Bi's p orbital along the axis of Vzz holds 0.72 electrons, and the two across it 1.13 each on average. These counts move charge from anions to cations, so they compare only between sites with like neighbours, and to about 0.03 electron. In our tests such counts followed large changes of a gradient, but not always those of about 10%.", "The remaining notes are on the crystal's structure and ground state.", "Another structure of this formula, one built by analogy with a form of CoSbS, in space group Pbca, lies 16 meV per atom below the crystal."]}, "run_times": {"this_property": ["r²SCAN single point with electric field gradients (12 atoms, 250 k-points, 800 eV cutoff): 43 s on 4 vCPUs (Intel Xeon).", "r²SCAN single point (12 atoms, 250 k-points): 14 s on 4 vCPUs (AMD EPYC).", "Together these used 3.8 vCPU-minutes."]}}